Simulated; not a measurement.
{"material": "I-42m Zr₃GeO₈(103) on P6₃/mmc Co(10-11)", "what": "A dielectric film's permittivity, and the inverse capacitance of its ideal interface, calculated in r²SCAN+rVV10", "check_against_measurements": "The interface capacitance from this method failed its check against measurements, so it is only an ideal, abrupt interface's and shouldn't be taken for a real device's. On six measured capacitors it did worse than guessing, being about 60 m²/F too low for two of amorphous Al₂O₃, for which sapphire stood in, and from 7 too low to 9 too high for the others. The permittivities were far better than guessing, but also missed the bars that were set beforehand: the static one through a few crystals with soft modes, and the electronic one narrowly.", "cell": {"method": "Both lattices are from r²SCAN+rVV10 in VASP, and the electrode is strained to fit the film. This is the pair's smallest fit, whose faces needn't be those that would grow. The learned potential PET-MAD, with D3's dispersion, relaxed 32 placings and chose the endings and how the two lie. The potential has no spin, so it held the electrode rigid, with stand-ins for any Fe or Co. r²SCAN+rVV10 in our DFT code then relaxed the stack to 0.01 eV/Å, within any symmetry that it nearly had, and with the electrode's last 3 Å held where that potential left it. In DFT the electrode started as a ferromagnet. It wasn't searched for unstable modes, and nothing tests whether the two would react.", "film": {"bulk_lattice_lengths_A": [5.009, 5.009, 10.454], "atoms": 96, "thickness_between_outer_atoms_A": 22.8, "plane_at_the_interface_before_relaxing": "2 O and 1 Ge"}, "electrode": {"bulk_lattice_lengths_A": [2.466, 2.466, 4.003], "atoms": 48, "thickness_between_outer_atoms_A": 9.7, "plane_at_the_interface_before_relaxing": "8 Co", "strain_in_the_plane": "+1.6% and +0.9%"}, "shortest_distance_across": "1.96 Å, from the electrode's Co to the film's O"}, "definitions": "The permittivity is along the film's normal. For a film of thickness t, 1/C per area is t/(ε ε₀) plus this one interface's inverse capacitance, and a capacitor's other interface adds its own. t counts from where the film would begin if all its atoms had the density of its middle, and each Å by which that plane is moved into the film adds 11.29/ε m²/F. A negative value only means that the film acts thinner than t. The added oxide thickness is the same quantity in Å of SiO₂. The electrode's imperfect screening is included. A small part of that, the Fermi level's rise within its bands, was worked out from its levels outside the program. Here t counts from 1.16 Å above the electrode's highest atom. Our DFT code's own output counts t from the input's dielectric_boundary, midway between the two sides, and lacks that small part, so it prints another value.", "with_relaxed_ions": {"method": "r²SCAN+rVV10, on 6×3 k-points with 0.15 eV of Gaussian smearing. A charged sheet over the film draws in 3×10¹² electrons per cm², and the values come from a straight line through the potential's change in the film. The ions relax in its field, at 0 K, with the film free along its normal and in shear but clamped in its plane. Constant forces cancel those that the first relaxation left.", "program": "Our DFT code (PAW, 500 eV)", "known_error": "The permittivity was a median of 4% from measurements at room temperature, on 39 crystals, but four of the five measured above 30 came out 18 to 110% too high. The inverse capacitance failed its check, and in trials on about 40 stacks a thicker film, a tighter relaxation or an electrode's finer k-mesh moved it by up to 0.8 m²/F, but for one that then fell into another structure.", "warnings": ["Some of these results are doubtful; see the notes after them."], "moment_of_the_cell_bohr_magnetons": 87.4, "errors_from_the_lines_bend_and_any_leak_alone": {"permittivity": 0.4, "inverse_capacitance_m2_per_F": 0.09}, "static_permittivity": 22.5, "inverse_interface_capacitance_m2_per_F": 0.5, "added_oxide_thickness_A": 0.2, "notes_on_the_results": {"warnings": ["The gate stack's results may be inaccurate because the permittivity varies by 1.6% near the middle of the film. Use a thicker film of one material."]}}, "with_frozen_ions": {"method": "r²SCAN+rVV10, on 6×3 k-points with 0.15 eV of Gaussian smearing. A charged sheet over the film draws in 3×10¹² electrons per cm², and the values come from a straight line through the potential's change in the film. The ions are frozen.", "program": "Our DFT code (PAW, 500 eV)", "known_error": "The permittivity was 5% too high on average, against 36 measured crystals. This inverse capacitance wasn't compared with measurements. A k-mesh twice as fine moved it by up to 0.3 m²/F on ten electrodes. VASP repeated it within 0.5 on five of the six stacks that had a value in both codes.", "moment_of_the_cell_bohr_magnetons": 87.4, "errors_from_the_lines_bend_and_any_leak_alone": {"permittivity": 0.008, "inverse_capacitance_m2_per_F": 0.05}, "electronic_permittivity": 4.68, "inverse_interface_capacitance_m2_per_F": -0.3, "added_oxide_thickness_A": -0.1}, "bulk_crystal": {"method": "The dielectric response of the film's bulk crystal in r²SCAN+rVV10, along the film's normal, at 0 K and in a fixed cell", "program": "our DFT code", "known_error": "Against measurements, the electronic value was 5% too high on average (41 crystals). The static one was a median of 5% off (43), but up to 60% too high where a mode is soft, and over three times too high in rutile.", "pressure_at_this_lattice_GPa": -0.3, "static_permittivity": 19.2, "electronic_permittivity": 4.68}, "structure": {"about": "As relaxed above. The first 96 atoms are the film's.", "cell_in_the_plane_A": [[5.009, 0.0], [-2.504, 9.153]], "symbols": "O O Zr O Zr O Zr O O O Ge O O O Zr O Zr O Zr O O O Ge O O O Zr O Zr O Zr O O O Ge O O O Zr O Zr O Zr O O O Ge O O O Zr O Zr O Zr O O O Ge O O O Zr O Zr O Zr O O O Ge O O O Zr O Zr O Zr O O O Ge O O O Zr O Zr O Zr O O O Ge O Co Co Co Co Co Co Co Co Co Co Co Co Co Co Co Co Co Co Co Co Co Co Co Co Co Co Co Co Co Co Co Co Co Co Co Co Co Co Co Co Co Co Co Co Co Co Co Co", "positions_A": "2.35 8.14 39.68; 1.65 4.85 39.67; 1.09 6.68 39.15; 4.62 1.84 38.63; 0.84 3.42 38.45; -0.50 5.19 38.52; 5.74 0.00 38.21; 2.03 1.66 38.09; -0.15 7.84 37.96; 2.18 6.69 37.42; 3.43 5.42 37.17; 2.34 4.03 37.00; 4.88 3.41 36.60; 4.47 0.08 36.66; 3.44 1.88 36.66; -0.63 6.03 35.83; 0.88 7.59 35.80; 2.09 0.17 35.75; 1.04 3.93 34.99; 1.86 5.79 34.96; 2.56 2.61 34.88; 4.99 1.86 34.50; 1.01 0.43 34.36; 2.40 8.20 34.26; -0.04 7.46 33.87; 4.45 4.28 33.75; 3.46 6.07 33.69; 2.07 0.78 32.98; 3.51 2.48 32.96; 2.04 4.19 32.90; 0.98 8.11 32.22; 4.49 0.73 32.14; 2.50 6.76 32.03; -0.08 5.98 31.68; 0.98 4.56 31.52; 4.93 3.14 31.36; 2.52 2.35 31.02; -0.54 8.37 30.88; 1.00 1.01 30.80; 2.06 4.90 30.15; 3.49 6.61 30.09; 2.05 8.32 30.03; 3.49 3.06 29.37; 4.48 4.85 29.29; 5.01 1.71 29.15; 2.42 0.92 28.81; 0.98 8.66 28.66; -0.09 7.25 28.50; 2.51 6.46 28.16; 1.97 3.33 28.04; 0.99 5.11 27.94; 4.55 -0.15 27.28; 0.98 1.57 27.23; 4.56 3.28 27.18; 3.49 7.16 26.51; 1.96 -0.20 26.42; 0.01 5.82 26.29; 2.43 5.04 25.96; 3.49 3.62 25.80; 2.42 2.21 25.66; 5.01 1.42 25.30; 1.98 7.43 25.16; 3.50 0.06 25.10; 4.57 3.96 24.43; 0.99 5.67 24.36; -0.45 7.37 24.31; 0.98 2.15 23.65; 1.99 3.92 23.61; 2.51 0.78 23.46; 4.94 -0.02 23.09; 3.50 7.72 22.94; 2.43 6.32 22.77; 0.03 5.48 22.40; 4.47 2.40 22.29; 3.47 4.20 22.23; -0.43 8.05 21.58; 3.49 0.64 21.56; 2.01 2.37 21.53; 0.98 6.25 20.72; 1.95 8.06 20.65; 2.48 4.84 20.60; -0.06 4.09 20.08; 1.05 2.72 20.08; 4.92 1.36 19.81; 2.45 0.60 19.75; -0.63 6.50 19.47; 3.57 8.34 19.38; 2.19 2.97 18.75; 3.46 4.72 18.62; 1.85 6.26 18.62; 3.49 1.27 18.09; 4.32 2.97 17.35; 4.85 -0.32 17.77; -0.12 8.48 17.59; 1.29 7.30 17.24; -1.10 5.61 16.85; 1.54 6.34 6.00; 1.54 8.80 6.31; 0.29 7.35 7.86; 2.80 0.66 8.17; 1.54 8.39 9.72; 4.05 1.67 10.06; 2.78 0.29 11.59; 1.59 7.23 11.87; 4.02 1.28 13.67; 0.36 8.30 13.61; 1.53 6.96 15.06; 4.90 0.17 15.64; -0.96 6.34 6.00; -0.96 8.80 6.31; 2.80 7.35 7.86; 0.29 0.66 8.17; -0.97 8.40 9.72; 1.54 1.67 10.06; 0.27 0.28 11.61; -0.92 7.22 11.86; 1.51 1.29 13.70; -2.09 8.28 13.64; -1.01 6.90 15.22; 2.35 0.12 15.65; 0.29 1.76 6.00; 0.29 4.22 6.31; 4.05 2.78 7.86; -0.96 5.23 8.17; 0.30 3.79 9.70; 0.31 6.21 10.03; -0.95 4.76 11.54; 0.31 2.64 11.97; 0.32 5.76 13.39; -0.90 3.73 13.80; 0.68 2.50 15.71; 0.22 4.85 15.60; 2.80 1.76 6.00; 2.80 4.22 6.31; 1.54 2.78 7.86; 1.54 5.23 8.17; 2.80 3.78 9.70; 2.81 6.21 10.04; 1.55 4.76 11.56; 2.81 2.65 11.97; 2.83 5.77 13.37; 1.60 3.67 13.83; 3.10 2.43 15.60; 2.58 4.86 15.59"}, "notes_on_the_results": {"warnings": ["At the interface, 1 O of the film's atoms lost at least half of their bonds within it."]}, "run_times": ["structure search with the learned potential PET-MAD and D3 (144 atoms): 410 s on 16 vCPUs (AMD EPYC).", "r²SCAN+rVV10 relaxation of the stack in our DFT code (144 atoms): 3,221 s on 32 vCPUs (AMD EPYC).", "r²SCAN+rVV10 gating of the stack with frozen ions in our DFT code (144 atoms): 2,222 s on 60 vCPUs (Intel Xeon).", "r²SCAN+rVV10 gating of the stack with relaxed ions in our DFT code (144 atoms): 7,452 s on 60 vCPUs (Intel Xeon).", "r²SCAN+rVV10 dielectric response of the bulk crystal in our DFT code (12 atoms): 71 s on 16 vCPUs (AMD EPYC)."]}